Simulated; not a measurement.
{"formula": "Ca2NiH4", "space_group": "C2/c", "property": "relaxed structure and formation energy", "method": {"name": "r²SCAN", "program": "dft", "known_error": "On compounds other than oxides and halides in our tests, it missed measured formation enthalpies by 0.06 eV per atom and volumes by 1.6% on average. Its competing phases and elements may have used any of our builds. Put on one zero, their energies agreed within 0.13 meV per atom in nine of ten, but about one magnetic run in fifty ended in another state."}, "notes": ["A learned potential took the relaxation's first steps, and DFT finished it. No distortion of lower symmetry was looked for, except any that an order of spins or orbitals brings, so the crystal may be unstable against one.", "The hull is built from a list of measured and predicted phases of these elements, in the same method. Most of those were relaxed by a learned potential and then loosely by DFT, which in a few left the potential's cell as it was.", "In our tests the cohesive energies of 22 transition metals missed by 0.4 eV per atom on average, and a compound carries its elements' errors in proportion.", "The formation energy leaves out zero-point energy, which matters with so much hydrogen.", "A label such as Ca1 counts that element's sites, in the structure's order.", "The formation energy is relative to fcc Ca, ferromagnetic fcc Ni and H₂ molecules.", "Our list of phases has no other structure of this formula, so none was compared.", "The gap in r²SCAN is typically 20 to 30% too narrow, by our tests."], "structure": {"cell": {"a": 15.273, "b": 7.025, "c": 7.095, "beta": 111.12}, "sites": [["Ca", "4e", 0, -0.0023, 0.25], ["Ca", "4e", 0, 0.5079, 0.25], ["Ca", "8f", 0.2413, 0.0082, 0.9184], ["Ni", "8f", 0.1165, 0.2315, 0.0857], ["H", "8f", 0.008, 0.2668, 0.025], ["H", "8f", 0.1272, 0.0063, 0.0926], ["H", "8f", 0.1376, 0.2842, 0.8889], ["H", "8f", 0.1864, 0.3189, 0.2896]], "relaxed_in": "r²SCAN", "before_relaxation": {"source": "a guess, made by putting other elements into another crystal's structure, and relaxing or resizing it with learned potentials", "space_group": "C2/c", "cell": {"a": 15.512, "b": 7.077, "c": 7.146, "beta": 112.06}, "sites": [["Ca", "4e", 0, 0.0005, 0.25], ["Ca", "4e", 0, 0.5105, 0.25], ["Ca", "8f", 0.2399, 0.0103, 0.9208], ["Ni", "8f", 0.1184, 0.2309, 0.0869], ["H", "8f", 0.0109, 0.2695, 0.0283], ["H", "8f", 0.127, 0.0066, 0.0916], ["H", "8f", 0.1365, 0.284, 0.8888], ["H", "8f", 0.1886, 0.3199, 0.2896]]}}, "values": {"formation_energy_eV_per_atom": -0.567, "energy_above_hull_meV_per_atom": 10, "cohesive_energy_eV_per_atom": 3.16, "band_gap_eV": 1.41, "gap_is_direct": false, "least_direct_gap_eV": 1.45, "density_g_per_cm3": 2.67, "volume_Å3_per_atom": 12.68, "magnetic_order": "none", "dimensions_of_bonding": 3, "is_polar": false, "nearest_neighbours_Å": {"Ni–H": 1.57, "Ca–H": 2.34}, "neighbours": {"Ca1": "10 H at 2.51 to 2.80 Å", "Ca2": "6 H (2 at 2.36, 2 at 2.45 and 2 at 2.48 Å)", "Ca3": "7 H at 2.34 to 2.50 Å", "Ni": "4 H (1 at 1.57, 1 at 1.58 and 2 at 1.59 Å) [NiH₄ tetrahedron, angles 102 to 119°]", "H1 and H2": "1 Ni at 1.57 to 1.59 Å and 4 Ca at 2.34 to 2.66 Å", "H3": "1 Ni at 1.59 Å and 4 Ca (3 at 2.37 to 2.46 and 1 at 2.80 Å)", "H4": "1 Ni at 1.58 Å and 3 Ca (1 at 2.37, 1 at 2.46 and 1 at 2.50 Å)"}, "shortest_distances_of_other_pairs_Å": {"Ca–Ni": 2.85, "Ca–Ca": 3.44}, "lowest_mixture_of_other_formulas": [{"formula": "CaH2", "space_group": "Pnma", "share_of_atoms": 0.857, "formation_energy_eV_per_atom": -0.673, "structure_is_from": "the Materials Project"}, {"formula": "Ni", "share_of_atoms": 0.143}], "energy_above_that_mixture_meV_per_atom": 10}, "notes_on_the_results": {"notes": ["Through its 10 H, Ca1 shares faces with 5 Ca and 2 Ni, edges with 1 Ca and 2 Ni, and corners with 10 Ca. Through its 6 H, Ca2 shares a face with 1 Ca, edges with 3 Ca and 2 Ni, and corners with 8 Ca (Ca–H–Ca 104 to 175°) and 2 Ni. Through its 7 H, Ca3 shares a face with 1 Ca, edges with 4 Ca and 3 Ni, and corners with 7 Ca and 1 Ni. Through its 4 H, Ni shares a face with 1 Ca, edges with 5 Ca, and corners with 2 Ca.", "The relaxed crystal is itself among the listed phases, one built by analogy with a form of Mg₂NiH₄.", "No moments survive from a start with parallel spins.", "The band gap is indirect, from a point near k = (0.66, 0, −0.31) to Γ. The least direct gap lies at a point near k = (1, 0.11, 0). Here k is in the reciprocal axes of the conventional cell."]}, "run_times": {"relaxation_and_ground_state": ["The learned potential PET-OMat, first guess at the structure, which DFT may not use (28 atoms): 12 s on 4 vCPUs (AMD EPYC).", "r²SCAN single point, 2 runs (28 atoms): 8 s (120 k-points) and 13 s (30 k-points, spin-polarised) on 16 vCPUs.", "r²SCAN relaxation (28 atoms, 30 k-points, 6 steps): 9 s on 16 vCPUs (AMD EPYC).", "r²SCAN single point with band energies, 3 runs (28 atoms, 30 k-points): from 5 s (bands at 15 k-points) to 10 s (bands at 57 k-points) on 16 vCPUs (AMD EPYC), summing to 24 s.", "Together these used 15 vCPU-minutes."]}}